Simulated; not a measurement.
{"formula": "CsBePaS4", "space_group": "P2_1/m", "property": "orbital make-up of the electronic states", "method": {"name": "r²SCAN+rVV10, with Löwdin's projections of the states", "program": "our DFT code", "known_error": "In our tests on 61 crystals, our DFT code and VASP agreed within 0.05 eV on a centre and 1 point on a share nine times in ten, but another choice of orbitals often changes a share by 10 to 60% of itself, and typically moves a centre by 0.1 eV, or by 0.3 for an early metal's d and 0.7 for a metal's p."}, "notes": ["Our DFT code projects the states on free atoms' orbitals, made orthogonal by Löwdin's method, and our own script averages over energy, so counts and shares are approximate.", "A shell's centre is the mean energy of the middle 80% of its filled states, over all its element's atoms, and its marks are the means around their 10% and 90% points. Its count includes its share of the bonds, so a formally empty shell has one too.", "Energies are from the valence-band top, and states are counted down to −12 eV, or −17 for Cs 5p, Pa 6d and S 3p. A shell may have gaps between its marks, so its centre is a mean and needn't be a level. Weight in a distant band can pull a mark far out, and the centre too.", "In reality the 5f states of Pa are much changed by spin–orbit coupling and by correlation, which are left out, so their figures are only a rough guide.", "The shares of the highest filled and the lowest empty state are means over any states that are degenerate with them. Those within 0.3 eV can differ, since a flatter band nearby can outweigh that state.", "The rest of the states lies in shells that aren't named, such as most elements' outer s, or in no orbital, as between the atoms. Most metals' empty p shells aren't projected on, so their neighbours' counts and shares take in part of that weight.", "The empty d shell of Cs isn't projected on, so the other atoms' shares take in part of that weight.", "The d shell of Pa is wide enough to take in part of the neighbours' states, so its weight in the filled states can be too high.", "These states are calculated without spin–orbit coupling, which would split Cs 5p.", "The remaining notes are on the crystal's structure and ground state.", "Few compounds of Pa have been made, so a missing competing phase is likelier than usual.", "The gap in r²SCAN+rVV10 is typically 20 to 30% too narrow, by our tests.", "With spin–orbit coupling a gap in r²SCAN+rVV10 is usually too narrow, so it needn't be nearer the real one than the gap without."], "values": {"filled_shells": {"Cs 5p": {"electrons_per_atom": 6.0, "centre_eV": -7.83, "lower_mark_eV": -8.0, "upper_mark_eV": -7.4}, "Pa 6d": {"electrons_per_atom": 2.6, "centre_eV": null, "lower_mark_eV": null, "upper_mark_eV": -1.6}, "Pa 5f": {"electrons_per_atom": 1.6, "centre_eV": -1.64, "lower_mark_eV": -3.5, "upper_mark_eV": -0.7}, "S 3p": {"electrons_per_atom": 4.5, "centre_eV": -2.25, "lower_mark_eV": -4.2, "upper_mark_eV": -0.8}}, "shares_within_0.3_eV_of_the_valence_band_top_percent": {"S 3p": 85, "Pa 5f": 9, "Pa 6d": 4, "the rest": 3}, "shares_within_0.3_eV_of_the_conduction_band_bottom_percent": {"Pa 5f": 92, "S 3p": 3, "Pa 6d": 2, "the rest": 2}, "shares_of_the_highest_filled_state_percent": {"S 3p": 91, "Pa 6d": 6, "Pa 5f": 1, "the rest": 2}, "shares_of_the_lowest_empty_state_percent": {"Pa 5f": 93, "Pa 6d": 2, "S 3p": 2, "the rest": 3}}, "structure": {"cell": {"a": 6.101, "b": 6.432, "c": 9.192, "beta": 107.87}, "sites": [["Cs", "2e", 0.2034, 0.25, 0.4467], ["Be", "2e", 0.1305, 0.25, 0.8423], ["Pa", "2e", 0.6865, 0.25, 0.9474], ["S", "2e", 0.1333, 0.25, 0.0697], ["S", "2e", 0.7954, 0.25, 0.6955], ["S", "4f", 0.3296, 0.5037, 0.8096]], "relaxed_in": "r²SCAN+rVV10", "starting_structure": "a calculated one from the Alexandria database"}, "ground_state": {"method": "r²SCAN+rVV10", "program": "our DFT code", "energy_above_hull_meV_per_atom": 39, "magnetic_order": "none"}, "notes_on_the_results": {"notes": ["Part of Pa 6d lies far down, among the s bands, which pull its lower mark down to −12.2 eV, and can pull its centre too, which comes out at −4.61 eV, so neither is given as a value.", "The highest energy at which Cs 5p holds most of the states is −7.57 eV, and the next band begins 2.40 eV above that."]}, "run_times": {"this_property": ["Our DFT code, r²SCAN+rVV10 single point with density of states (14 atoms, 60 k-points, 630-point k-mesh for the density of states): 50 s on 16 vCPUs (Intel Xeon)."]}}